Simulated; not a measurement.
{"formula": "Ta3Sb", "space_group": "Pm-3n", "property": "surface energy and work function", "of": {"face": "(1 0 0)", "termination": "half a plane of Ta, with Ta2Sb at 1.32 Å beneath it as cut"}, "method": {"name": "r²SCAN on a slab", "program": "dft", "known_error": "In our r²SCAN tests, work functions were 0.2 eV too low on average and up to 0.7 (37 faces of 16 crystals), and five elements' mean surface energies within 21% of measurement; compounds' are untested."}, "notes": ["The surface stress is rough: in our test on one face of a metal, it went from 0.8 to 1.9 N/m with the mesh and the thickness.", "The cut leaves half of one plane on each side, and a face that ends in a whole plane can have very different values.", "The cut breaks 32.4 Ta–Ta (2.63 to 3.23 Å) and 21.6 Ta–Sb (2.95 Å) bonds per nm², for the two new faces together.", "The slab is bare and stoichiometric. A learned potential (PET-OMat) chose its cut and starting positions, from which r²SCAN relaxed it. A reconstruction may have been missed, and no other thickness was tried.", "The values leave out spin–orbit coupling."], "structure": {"cell": {"a": 5.27}, "sites": [["Ta", "6c", 0.25, 0, 0.5], ["Sb", "2a", 0, 0, 0]], "relaxed_in": "r²SCAN", "starting_structure": "a measured one from the Crystallography Open Database", "slab": {"atoms": 48, "thickness_A": 15.8, "surface_cell": {"a": 7.45, "b": 7.45, "gamma": 90.0}}}, "values": {"surface_energy_J_per_m2": 2.36, "work_function_eV": 3.85, "tensile_surface_stress_averaged_over_directions_N_per_m": 2.3, "outer_atoms_move_out_from_slab_middle_A": {"Ta": -0.18}}, "ground_state": {"method": "r²SCAN", "program": "dft", "energy_above_hull_meV_per_atom": 0, "magnetic_order": "none"}, "notes_on_the_results": {"notes": ["Another cut of this face gives 2.41 J/m², as the mean of its two sides."]}, "run_times": {"this_property": ["The learned potential PET-OMat, first guess at the structure, which DFT may not use (8 atoms): 8 s on 4 vCPUs (AMD EPYC).", "The learned potential PET-OMat, screening and relaxations of candidate slabs, 3 runs (at most 112 atoms): from 52 s (1 face) to 1.9 min (8 faces) on 16 vCPUs, summing to 3.9 min.", "r²SCAN relaxation in a fixed cell, 5 runs (cell with vacuum): from 31 s (24 atoms, 35 k-points, 6 steps) to 1.9 min (40 atoms, 20 k-points, 7 steps) on 16 vCPUs, summing to 4.7 min.", "r²SCAN single point (40 atoms, 48 k-points, cell with vacuum): 4 s on one H100 GPU.", "r²SCAN single point, 4 runs: from 22 s (8 atoms, 1,573 k-points) to 2.0 min (8 atoms, 1,488 k-points) on 4 vCPUs, summing to 3.9 min.", "r²SCAN single point, 4 runs (cell with vacuum): from 32 s (24 atoms, 88 k-points) to 55 s (48 atoms, 64 k-points) on 16 vCPUs (AMD EPYC), summing to 2.9 min.", "Together these used 3.3 vCPU-hours and 4 s of an H100.", "These runs were for 5 cuts of its faces together."]}}